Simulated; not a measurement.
{"formula": "Ca4Si2O7F2", "space_group": "P2_1/c", "property": "point defect", "of": {"defect": "Al on Si's site", "site": ["Si", "4e", 0.227, 0.194, 0.6326]}, "method": {"name": "HSE06 supercell at one k-point, with the atoms held where r²SCAN left them after a search in PBEsol, and corrected for its size", "program": "VASP 6.6.1, with our DFT code for the band gap and the permittivities, and pydefect 0.10.1 for the correction"}, "notes": ["Charges from +1 to −1 were calculated, in a supercell of 120 atoms whose images lie 11.0 Å apart. There, at one mean-value k-point, away from Γ, VASP relaxed nine defect structures with PBEsol, and then, with r²SCAN, the best at each charge that the defect held. A relaxation stops, often at its first step in the second functional, once it is predicted to gain under 4 meV more in the first or 8 meV in the second, and that gain is counted. One that runs out of steps may have up to 50 meV left. The size correction (after Kumagai and Oba) uses a static permittivity of 7.8 to 9.0 by axis. Of two sites it is on the one that is lowest at a charge of −1, by 0.01 eV in PBEsol. Its other charges were started only there, and on another site its levels may differ.", "Only the nearest neighbours are listed, so longer bonds may be left out.", "The remaining notes are on the crystal's structure and ground state.", "The gap in r²SCAN is typically 20 to 30% too narrow, by our tests."], "caution": "Some of these results are doubtful; see the notes after them.", "values": {"host_band_gap_eV": 6.45, "stable_charges": [0, -1], "transition_levels": [{"charges": "0/-1", "above_valence_band_eV": 1.23, "below_conduction_band_eV": 5.22}]}, "structure": {"cell": {"a": 7.524, "b": 10.527, "c": 10.88, "beta": 109.5}, "sites": [["Ca", "4e", 0.0296, 0.0847, 0.3159], ["Ca", "4e", 0.1639, 0.6326, 0.586], ["Ca", "4e", 0.3298, 0.1351, 0.9239], ["Ca", "4e", 0.4703, 0.5964, 0.2007], ["Si", "4e", 0.227, 0.194, 0.6326], ["Si", "4e", 0.3477, 0.6918, 0.8778], ["O", "4e", 0.0887, 0.2358, 0.4904], ["O", "4e", 0.2184, 0.0467, 0.67], ["O", "4e", 0.2291, 0.2187, 0.2559], ["O", "4e", 0.2209, 0.7195, 0.2599], ["O", "4e", 0.3024, 0.5447, 0.8374], ["O", "4e", 0.3612, 0.7324, 0.0242], ["O", "4e", 0.4363, 0.2292, 0.6209], ["F", "4e", 0.0748, -0.0005, 0.8968], ["F", "4e", 0.4274, 0.505, 0.6003]], "relaxed_in": "r²SCAN", "starting_structure": "a measured one from the Crystallography Open Database"}, "ground_state": {"method": "r²SCAN", "program": "our DFT code", "energy_above_hull_meV_per_atom": 0, "magnetic_order": "none"}, "notes_on_the_results": {"notes": ["VASP then ran HSE06 on two of the defect's structures and on the perfect cell, with the atoms held. Those are the states that were stable in r²SCAN or might become so, and the hybrid hasn't tested any other charge. The valence-band top is the perfect cell's highest level, moved by r²SCAN's step from its k-point to the true top, and the gap of 6.5 eV is HSE06's by our DFT code.", "As the Fermi level rises through the gap, the defect's charge goes from 0 to −1. (0/−1) lies 1.23 eV above the valence-band top and 5.22 eV below the conduction-band bottom. No positive state was found to be stable in the gap.", "Counting from the valence-band top, the study from r²SCAN's energies, in the same gap, has (0/−1) at 1.34 eV.", "At a charge of −1, it has 4 O at 1.73 to 1.77 Å, where Si had 4 O at 1.61 to 1.66 Å. At a charge of 0, with one unpaired electron and 94% of the atoms' spin on two O, it has 4 O at 1.69 to 1.76 Å, where Si had 4 O at 1.61 to 1.66 Å.", "HSE06 often makes so wide a gap too narrow, by a few tenths of an eV or, in the widest, by over 2 eV, so levels may lie further from one edge or both than is given, and one just inside the true gap may be missed."], "on_the_method": {"known_error": "Only two deep acceptors' levels were checked, which were 0.06 and 0.13 eV deeper than measured."}}, "run_times": {"this_property": ["Our DFT code, r²SCAN single point (60 atoms, 20 k-points): 13 s on 16 vCPUs (AMD EPYC).", "Our DFT code, HSE06 single point with band energies (60 atoms, 6 k-points, bands at 1 k-point): 3.2 min on 32 vCPUs (AMD EPYC).", "Our DFT code, r²SCAN single point with band energies (60 atoms, 24 k-points, bands at 4 k-points): 23 s on 16 vCPUs (AMD EPYC).", "Our DFT code, r²SCAN DFPT Γ-point phonons, permittivity and Born charges with their ground state (60 atoms, 20 k-points, further k-points of its own for the field's response): 6.3 min on 16 vCPUs (AMD EPYC).", "pydefect, finite-size charge corrections, 10 runs: 2 to 3 s each on 4 vCPUs, summing to 24 s.", "Its runs, timed or not, include those on the perfect crystal, and the semilocal search for the defect's structures."]}}